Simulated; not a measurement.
{"material": "amorphous As₁₂Te₅₀S₃₈", "nominal_atomic_percent": {"As": 12.0, "S": 38.0, "Te": 50.0}, "how_its_cells_were_made": "A learned potential (a NEP) cooled 6 melts of about 100 atoms (starting temperature 1200 K) at 0.7 K/ps, under 0.3 GPa, and another, PET-MAD, annealed them. VASP, in r²SCAN+rVV10 without spin, then relaxed each glass's atoms and volume at 0 K. The melts were cooled under a load, which was chosen to bring six trial glasses near their measured densities. So fast a quench leaves more disorder than a real glass has, and the composition may really crystallise or unmix.", "cell": "Number 1 of 6. One cell's values scatter about the glass's.", "atoms_in_the_cell": {"As": 12, "S": 38, "Te": 50}, "structure": {"method": "A learned potential's quench, last relaxed in r²SCAN+rVV10 by our DFT code.", "cubic_cell_side_angstrom": 14.645, "positions_angstrom": {"As": [[0.75, 9.5, 0.47], [10.03, 8.06, 5.49], [11.81, 4.61, 6.47], [4.89, 2.76, 7.95], [2.96, 13.5, 4.09], [0.7, 10.8, 3.8], [8.17, 2.38, 2.1], [7.41, 6.39, 7.35], [6.74, 4.26, 10.84], [12.43, 10.85, 13.94], [8.04, 4.93, 13.88], [3.06, 6.8, 14.63]], "S": [[3.09, 11.74, 5.51], [5.4, 9.18, 1.91], [9.8, 3.3, 3.37], [11.85, 7.47, 1.95], [13.87, 9.14, 13.45], [11.51, 2.53, 11.93], [7.1, 3.08, 7.44], [13.6, 3.59, 7.39], [9.41, 9.02, 7.47], [2.01, 5.97, 12.65], [12.3, 6.66, 7.21], [11.12, 5.64, 1.55], [5.1, 1.99, 4.1], [4.87, 3.07, 10.23], [4.35, 4.83, 7.22], [7.35, 5.85, 1.14], [1.11, 7.34, 1.06], [5.99, 4.31, 13.0], [13.7, 4.94, 13.7], [13.87, 12.62, 14.05], [8.03, 10.7, 11.75], [9.06, 5.69, 8.69], [11.3, 7.79, 10.46], [13.9, 9.98, 2.16], [8.66, 6.31, 5.4], [1.61, 12.43, 2.53], [13.85, 12.16, 4.88], [8.07, 1.35, 8.03], [8.85, 2.94, 0.04], [3.32, 4.91, 1.04], [7.4, 8.64, 7.53], [5.78, 8.04, 12.78], [4.42, 9.53, 13.1], [8.15, 2.56, 11.41], [9.49, 8.02, 13.57], [12.89, 4.82, 4.37], [4.9, 12.29, 1.16], [11.63, 10.92, 11.78]], "Te": [[12.47, 5.82, 9.75], [3.09, 8.55, 7.36], [1.97, 9.04, 10.3], [13.86, 0.92, 11.21], [9.94, 2.17, 9.8], [1.1, 2.81, 10.79], [1.48, 0.62, 14.49], [12.61, 12.85, 8.78], [6.14, 4.06, 2.33], [4.31, 0.3, 11.75], [13.38, 7.08, 3.93], [9.53, 1.79, 5.25], [12.49, 10.39, 5.76], [13.81, 9.7, 8.07], [13.07, 4.19, 1.28], [5.86, 14.42, 0.83], [9.03, 6.96, 10.8], [7.28, 14.15, 10.21], [4.18, 10.83, 10.98], [12.93, 13.48, 1.5], [7.96, 13.59, 3.13], [11.06, 13.18, 11.18], [0.36, 13.0, 10.4], [5.87, 14.48, 5.23], [2.05, 12.62, 7.62], [4.57, 13.56, 8.98], [11.52, 0.89, 0.55], [1.43, 0.36, 5.69], [7.69, 9.42, 13.75], [8.46, 12.36, 8.44], [6.14, 11.96, 6.95], [5.52, 7.53, 3.61], [9.35, 14.09, 13.93], [1.99, 4.29, 6.8], [12.87, 1.16, 7.86], [3.72, 1.46, 2.1], [0.52, 7.41, 7.15], [11.67, 4.87, 12.48], [2.54, 13.14, 12.86], [2.2, 4.67, 4.04], [3.17, 6.59, 10.65], [9.32, 11.96, 0.92], [11.95, 0.44, 5.27], [2.25, 3.07, 13.39], [5.97, 11.26, 3.2], [2.96, 7.77, 4.57], [8.64, 9.72, 3.73], [6.37, 12.51, 12.31], [9.67, 12.05, 4.84], [1.1, 2.11, 3.4]]}}, "density": {"method": "The volume that VASP's r²SCAN+rVV10 gave after the learned potential's quench.", "known_error": "It was about 4% under the measured density in 32 chalcogenide glasses and films.", "g_per_cm3": 4.49}, "thermal_conductivity": {"method": "Calculated by the harmonic theory of Allen and Feldman, in r²SCAN+rVV10 without spin, by our plane-wave PAW DFT code. That relaxed the cell's atoms again at its volume, to 0.003 eV/Å, and found its force constants by perturbation theory, at 300 eV and Γ. They were interpolated to 4×4×4 wavevectors. The long-ranged forces of the Born charges are left out in this cell, where the filled and empty levels at that k-point, which may be a defect's, lie within 0.5 eV, and the levels there are smeared by 0.05 eV. A mode's diffusivity sums its couplings to the others by the heat flux, and we gave that sum's delta function a Gaussian's standard deviation of 0.36 meV, which is four spacings of the lower half of the modes. The modes have Bose–Einstein statistics, and the structure is frozen at every temperature. Anharmonicity, the long free paths of sound waves, any electrons' heat and a film's interfaces are left out.", "known_error": "It usually reads low, and it failed its check on changes. For about 35 chalcogenide glasses and films at room temperature, it gave a median of about 0.75 of the measured value, and 0.6 to 1.15 for eight in ten. Most bulk selenides read about 0.7, as did Ge₂Sb₂Te₅, the best-measured film, while one laboratory's films and two Te-rich glasses mostly read high. It followed the changes among bulk Ge–Ga–Se glasses, but among like tellurides it did worse than assuming none. Other temperatures are unchecked, and many such glasses soften or crystallise below 600 K.", "cautions": ["Some of these results are doubtful; see the notes after them."], "at_300_k_w_per_m_k": 0.139, "along_x_y_and_z_at_300_k_w_per_m_k": [0.13, 0.135, 0.151], "by_temperature_w_per_m_k": {"100 K": 0.129, "150 K": 0.135, "200 K": 0.137, "250 K": 0.138, "300 K": 0.139, "400 K": 0.139, "500 K": 0.14, "600 K": 0.14}, "notes_on_the_results": {"cautions": ["In this cell, some interpolated modes away from Γ are imaginary, and are left out."]}}, "run_times": ["r²SCAN+rVV10 relaxation, perturbation theory and Allen–Feldman sums in our DFT code (100 atoms): 1,057 s on 16 vCPUs (Intel Xeon)."]}